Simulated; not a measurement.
{"formula": "BAs", "space_group": "F-43m", "property": "a dopant's or impurity's charge states, levels and formation energy", "of": {"defect": "interstitial Pt"}, "series": ["Guests between the atoms in BAs (F-43m)", "Pt between the atoms in different crystals"], "results": {"r²SCAN": {"method": {"name": "r²SCAN supercell at one k-point, searched from several starting structures in PBEsol, corrected for its size, and set against HSE06's band edges, with the energies of the states that are stable or nearly so from a larger supercell of 128 atoms at four k-points", "program": "VASP 6.6.1 for the supercells and the alignment of the band edges, and our DFT code for the host's permittivities, gap in HSE06 and competing phases, with our own scripts for the search, the relaxations and the size correction", "known_error": "As it's run here, against 10 measured levels of interstitials (all in Si or Ge), this method was 0.08 eV off on average, or 7% of the gap (18% at worst), where guessing mid-gap is 27% off. Any that it didn't find in the gap (2) count as at its edge. That passed our mark. As it's run here, against 33 measured levels of 4d and 5d metals on a site (21 in Si or Ge), this method was 0.18 eV off on average, or 14% of the gap (35% at worst), and mostly too high, where guessing mid-gap is 26% off. Any that it didn't find in the gap (5) count as at its edge. That passed our mark. The tests of the method as it's run here weren't blind: the calculation, and our rules for which values count, were refined after results on those cases had been seen, though nothing was fitted to them. Formation energies were checked only for 8 interstitial 3d metals in Si, and were 0.43 eV (16%) from measured ones on average, and mostly too low.", "formation_energies": "They are VASP's, all lowered by 0.07 eV, which is our DFT code's difference from it on single points at a charge of 0, each with its own elements. That is because VASP's PAW files here are lighter."}, "values": {"host_band_gap_in_HSE06_eV": 1.83, "stable_charges": [2, 1, 0], "further_charges_may_be_stable": true, "transition_levels": [{"charges": "+2/+1", "above_valence_band_eV": 0.01, "below_conduction_band_eV": 1.82}, {"charges": "+1/0", "above_valence_band_eV": 0.35, "below_conduction_band_eV": 1.48}], "formation_energy_with_fermi_level_at_valence_band_top_eV": {"+2": 6.89, "+1": 6.9, "0": 7.25}, "formation_energy_with_fermi_level_in_mid_gap_eV": 7.25, "growth_for_these_energies": {"favours_the_defect": "most", "chemical_potentials_from_elements_at_0_K_eV": {"Pt": -1.77}, "in_equilibrium_with": ["the phases into which the crystal would decompose, in its place", "elemental As", "solid PtAs₂ from the Materials Project"]}, "unpaired_electrons": {"+2": 0, "+1": 1, "0": 0}}, "bader_charges": {"method": "Bader's partition of r²SCAN's density in our DFT code, on VASP's structures and spins, in units of e. They are usually much smaller than formal charges.", "by_the_cell's_charge": {"+2": {"guest": -0.56, "nearest_neighbours": [{"element": "B", "count": 3, "mean_charge": 0.17, "in_the_perfect_crystal": 0.21}, {"element": "As", "count": 2, "mean_charge": -0.09, "in_the_perfect_crystal": -0.21}]}, "+1": {"guest": -0.53, "nearest_neighbours": [{"element": "B", "count": 3, "mean_charge": 0.15, "in_the_perfect_crystal": 0.21}, {"element": "As", "count": 3, "mean_charge": -0.13, "in_the_perfect_crystal": -0.21}]}, "0": {"guest": -0.59, "nearest_neighbours": [{"element": "B", "count": 3, "mean_charge": 0.19, "in_the_perfect_crystal": 0.21}, {"element": "As", "count": 3, "mean_charge": -0.17, "in_the_perfect_crystal": -0.21}]}}}, "second_code": {"method": "Our DFT code repeated the stable states in r²SCAN as single points on VASP's structures and spins, with its own PAW files and its own energies of the elements. It then searched each for a lower electronic state, with the spin free and the atoms held. The structures, the band edges, any change in a larger supercell and any hydrogen-like estimate are taken from the first calculation, so those aren't checked.", "levels_above_valence_band": {"(+2/+1)": {"VASP_eV": 0.01, "dft_eV": 0.02, "difference_as_percent_of_the_gap": 0.7}, "(+1/0)": {"VASP_eV": 0.35, "dft_eV": 0.34, "difference_as_percent_of_the_gap": -0.3}}, "formation_energy_from_the_elements_in_mid_gap": {"VASP_eV": 5.55, "dft_eV": 5.47, "difference_as_percent": -1.3}, "search_by_charge": {"+2": "It found no state more than 0.05 eV lower.", "+1": "It found no state more than 0.05 eV lower.", "0": "It found no state more than 0.05 eV lower."}}, "g0w0": {"method": "Our DFT code ran G₀W₀ from r²SCAN, without spin–orbit coupling, on the host's own cell, with a k-mesh of 5×5×5, and on the defect's closed shells, with the supercell's 54 sites and one k-point. A closed shell's quasiparticle gives the level with the atoms held, and our own code corrects that for the cell's size, taking its charge as a point. VASP's energy of the relaxation that follows is added where an electron leaves, and subtracted where one arrives. A level that takes several electrons at once is the mean of its steps. These levels weren't converged in the cell's size or checked against measurements, and a d or f level can depend strongly on the functional from which G₀W₀ starts.", "host's_gap_eV": 2.01, "levels": {"(+2/+1)": {"r²SCAN's_level_as_percent_of_HSE06's_gap": 0, "G₀W₀'s_level_above_its_valence_band_eV": 0.0, "as_percent_of_its_gap": 0, "steps": [{"from_charge": 2, "to_charge": 1, "G₀W₀'s_level_with_the_atoms_held_eV": 0.36, "r²SCAN's_relaxation_energy_eV": 0.11, "change_in_a_larger_supercell_eV": -0.25}]}, "(+1/0)": {"r²SCAN's_level_as_percent_of_HSE06's_gap": 19, "G₀W₀'s_level_above_its_valence_band_eV": 0.33, "as_percent_of_its_gap": 16, "steps": [{"from_charge": 0, "to_charge": 1, "G₀W₀'s_level_with_the_atoms_held_eV": -0.04, "r²SCAN's_relaxation_energy_eV": 0.34, "further_fall_to_the_orientation_as_found_eV": 0.07, "note": "That relaxation is to the final state as relaxed again from its copy nearest the initial structure. The further fall is probably an artefact of this supercell and its k-point. It enters the level as a relaxation does, since the larger supercell's change counts from the orientation as found.", "change_in_a_larger_supercell_eV": -0.04}]}}}}, "HSE06": {"method": {"name": "HSE06 supercell at one k-point, with the atoms relaxed from where r²SCAN left them after a search in PBEsol, and corrected for its size, with r²SCAN's changes of energy in a larger supercell of 128 atoms at four k-points", "program": "Our DFT code, after the semilocal runs in VASP 6.6.1, with our own scripts for the search, the relaxations and the size correction", "known_error": "As it's run here, against 9 measured levels of interstitials (all in Si or Ge), this method was 0.13 eV off on average, or 12% of the gap (28% at worst), where guessing mid-gap is 26% off. Any that it didn't find in the gap (2) count as at its edge. That missed our pass mark, since it lacked over a fifth of the levels. It gave no value for 1 more. As it's run here, against 33 measured levels of 4d and 5d metals on a site (21 in Si or Ge), this method was 0.12 eV off on average, or 10% of the gap (32% at worst), and mostly too high, where guessing mid-gap is 26% off. Any that it didn't find in the gap (6) count as at its edge. That passed our mark. The tests of the method as it's run here weren't blind: the calculation, and our rules for which values count, were refined after results on those cases had been seen, though nothing was fitted to them."}, "values": {"host_band_gap_eV": 1.83, "stable_charges": [1, 0], "further_charges_may_be_stable": true, "transition_levels": [{"charges": "+1/0", "above_valence_band_eV": 0.24, "below_conduction_band_eV": 1.59}], "capture_of_a_carrier": {"doubt": "In r²SCAN a larger supercell with four k-points makes the relaxation energy 63% lower. If the defect's level is nearly degenerate, those four can hide a real Jahn–Teller distortion, and that cell's value may itself be too low. Neither cell's value is known to be right. This capture's own is the first cell's, so it and the distance, Huang–Rhys factor, barrier and emission that go with it can't be trusted. The zero-phonon line doesn't depend on it.", "charge_before": 1, "captures": "electron", "zero_phonon_line_eV": 1.59, "relaxation_energy_eV": 0.32, "mean_phonon_energy_meV": 34, "huang_rhys_factor": null, "classical_barrier_to_nonradiative_capture_eV": null, "emission_peak_if_radiative_eV": null, "emission_width_at_300_K_eV": null}}}, "DD-RSH-CAM": {"method": {"name": "DD-RSH-CAM supercell at one k-point, with the atoms relaxed from where r²SCAN left them after a search in PBEsol, and corrected for its size, with r²SCAN's changes of energy in a larger supercell of 128 atoms at four k-points", "program": "Our DFT code, after the semilocal runs in VASP 6.6.1, with our own scripts for the search, the relaxations and the size correction", "known_error": "As it's run here, against 9 measured levels of interstitials (all in Si or Ge), this method was 0.23 eV off on average, or 20% of the gap (54% at worst), and mostly too high, where guessing mid-gap is 26% off. Any that it didn't find in the gap (2) count as at its edge. That missed our pass mark, since it lacked over a fifth of the levels. It gave no value for 1 more. As it's run here, against 31 measured levels of 4d and 5d metals on a site (21 in Si or Ge), this method was 0.17 eV off on average, or 13% of the gap (32% at worst), and mostly too high, where guessing mid-gap is 25% off. Any that it didn't find in the gap (6) count as at its edge. That passed our mark. It gave no value for 2 more. The tests of the method as it's run here weren't blind: the calculation, and our rules for which values count, were refined after results on those cases had been seen, though nothing was fitted to them."}, "values": {"host_band_gap_eV": 1.79, "stable_charges": [1, 0], "further_charges_may_be_stable": true, "transition_levels": [{"charges": "+1/0", "above_valence_band_eV": 0.26, "below_conduction_band_eV": 1.53}], "capture_of_a_carrier": {"doubt": "In r²SCAN a larger supercell with four k-points makes the relaxation energy 63% lower. If the defect's level is nearly degenerate, those four can hide a real Jahn–Teller distortion, and that cell's value may itself be too low. Neither cell's value is known to be right. This capture's own is the first cell's, so it and the distance, Huang–Rhys factor, barrier and emission that go with it can't be trusted. The zero-phonon line doesn't depend on it.", "charge_before": 1, "captures": "electron", "zero_phonon_line_eV": 1.53, "relaxation_energy_eV": 0.33, "mean_phonon_energy_meV": 35, "huang_rhys_factor": null, "classical_barrier_to_nonradiative_capture_eV": null, "emission_peak_if_radiative_eV": null, "emission_width_at_300_K_eV": null}}}}, "formation_energy_from_the_elements_in_mid_gap": {"about": "The guest comes from its element at 0 K, and any atom that it replaces returns to its own, so no compound limits their chemical potentials. The Fermi level is in the middle of HSE06's gap, and each method has its own lowest charge there. The elements have r²SCAN's structures and magnetic orders in each method, but for weak moments and moves worth under 0.05 eV, and any change that r²SCAN found in a larger supercell is added in each. Unless it's noted otherwise, the r²SCAN and rev-vdW-DF2 values are VASP's, shifted by our DFT code's difference from it on single points in r²SCAN. The HSE06 value comes from the same code and supercells as its levels, with no dispersion forces. The rev-vdW-DF2 value comes from single points in VASP on r²SCAN's structures and spins, at each charge within 0.5 eV of the lowest in r²SCAN. HSE06's and rev-vdW-DF2's formation energies haven't been checked against measurements. HSE06's value rests on elemental Pt, and a hybrid is poorly suited to a metal with partly filled d bands.", "r²SCAN": {"program": "VASP, shifted towards our DFT code", "charge": 0, "energy_eV": 5.47}, "HSE06": {"program": "our DFT code", "charge": 0, "energy_eV": 5.13, "by_charge_with_fermi_level_at_valence_band_top_eV": {"+1": 4.89, "0": 5.13}}, "rev-vdW-DF2": {"program": "VASP, shifted towards our DFT code", "charge": 0, "energy_eV": 5.48}, "agreement": {"on_the_sign": "they agree", "spread_eV": 0.35, "spread_as_percent_of_the_mean_size": 7}}, "explaining_quantities": {"about": "These are for the first supercell, and the charges that came out stable, except those whose energy is only an estimate. Each functional relaxes from the last one's structure, and stops once it's predicted to gain under 8 meV more (16 in r²SCAN, after its first step), so distances may be a few hundredths of an Å off its own minimum, or still the last one's. One k-point can split bonds that should be equal, by as much as 6% for a soft centre in a narrow gap, and so a splitting of that size doesn't show a real distortion. A guest's move off its site may be false too. Orbitals are Kohn–Sham ones at the supercell's one k-point, which misses the band edges, and count from that functional's own valence-band top with no correction for the cell's charge, so they aren't transition levels. The nearest atoms needn't all be bonded.", "host_band_edges_on_r²SCAN's_structure_with_the_mean_potentials_aligned": {"r²SCAN": {"valence_band_top_eV": 0.0, "conduction_band_bottom_eV": 1.37}, "HSE06": {"valence_band_top_eV": -0.3, "conduction_band_bottom_eV": 1.52}}, "host_static_permittivity_in_r²SCAN_principal_values": [9.4, 9.4, 9.4], "r²SCAN": {"moments_and_shares": "within VASP's atomic spheres", "by_charge": {"+2": {"nearest_atoms_Å": {"B": [1.97, 2.19, 2.24], "As": [2.28, 2.31]}, "largest_move_of_a_host_atom_Å": 0.41, "the_cell's_moment_μB": 0, "highest_filled_orbital": {"eV": -0.76, "percent_on_the_guest": 7}, "lowest_empty_orbital": {"eV": 0.61, "percent_on_the_guest": 16}}, "+1": {"nearest_atoms_Å": {"B": [2.02, 2.15, 2.21], "As": [2.28, 2.33, 2.44]}, "largest_move_of_a_host_atom_Å": 0.37, "the_cell's_moment_μB": 1, "moment_on_the_guest_μB": 0.11, "highest_filled_orbital": {"eV": 0.3, "percent_on_the_guest": 14}, "lowest_empty_orbital": {"eV": 0.66, "percent_on_the_guest": 17}}, "0": {"nearest_atoms_Å": {"B": [2.05, 2.1, 2.23], "As": [2.27, 2.37, 2.38]}, "largest_move_of_a_host_atom_Å": 0.43, "the_cell's_moment_μB": 0, "highest_filled_orbital": {"eV": -0.1, "percent_on_the_guest": 17}, "lowest_empty_orbital": {"eV": 1.82, "percent_on_the_guest": 9}}}}, "HSE06": {"moments_and_shares": "Hirshfeld's and Voronoi's, in our DFT code", "by_charge": {"+1": {"nearest_atoms_Å": {"B": [2.01, 2.15, 2.21], "As": [2.29, 2.35, 2.45]}, "largest_move_of_a_host_atom_Å": 0.39, "the_cell's_moment_μB": 1, "moment_on_the_guest_μB": 0.13, "highest_filled_orbital": {"eV": 0.33, "percent_on_the_guest": 9}, "lowest_empty_orbital": {"eV": 1.07, "percent_on_the_guest": 11}}, "0": {"nearest_atoms_Å": {"B": [2.04, 2.09, 2.23], "As": [2.3, 2.39, 2.39]}, "largest_move_of_a_host_atom_Å": 0.44, "the_cell's_moment_μB": 0, "highest_filled_orbital": {"eV": -0.1, "percent_on_the_guest": 12}, "lowest_empty_orbital": {"eV": 2.31, "percent_on_the_guest": 3}}}}, "DD-RSH-CAM": {"moments_and_shares": "Hirshfeld's and Voronoi's, in our DFT code", "by_charge": {"+1": {"nearest_atoms_Å": {"B": [2.01, 2.15, 2.22], "As": [2.29, 2.35, 2.45]}, "largest_move_of_a_host_atom_Å": 0.38, "the_cell's_moment_μB": 1, "moment_on_the_guest_μB": 0.13, "highest_filled_orbital": {"eV": 0.31, "percent_on_the_guest": 9}, "lowest_empty_orbital": {"eV": 1.13, "percent_on_the_guest": 10}}, "0": {"nearest_atoms_Å": {"B": [2.05, 2.09, 2.24], "As": [2.29, 2.39, 2.39]}, "largest_move_of_a_host_atom_Å": 0.44, "the_cell's_moment_μB": 0, "highest_filled_orbital": {"eV": -0.14, "percent_on_the_guest": 10}, "lowest_empty_orbital": {"eV": 2.29, "percent_on_the_guest": 3}}}}}, "structure": {"host": {"relaxed_in": "r²SCAN", "relaxed_by": "our DFT code", "cell": {"a": 4.784}, "sites": [["B", "4a", 0, 0, 0], ["As", "4c", 0.25, 0.25, 0.25]], "starting_structure": "a measured one from the Crystallography Open Database"}, "defect_in_r²SCAN": {"supercell_vectors_Å": [[-7.177, 0.0, 7.177], [0.0, 7.177, 7.177], [-7.177, 7.177, 0.0]], "the_16_nearest_atoms_from_the_guest_by_charge_Å": {"+2": [["B", -0.8, 0.54, -1.72], ["B", 1.79, 0.69, 1.06], ["B", -0.76, -1.84, 1.03], ["As", 0.65, 2.19, -0.02], ["As", -2.21, -0.66, -0.07], ["As", 0.48, -0.52, 2.37], ["B", 1.66, -1.73, -1.39], ["As", 0.5, -0.59, -2.73], ["As", 2.92, -0.53, -0.2], ["As", 0.46, -2.98, -0.2], ["B", -0.75, 3.13, 1.05], ["B", -3.19, 0.7, 1.05], ["As", -1.92, 1.86, 2.2], ["B", -0.75, 0.69, 3.44], ["As", -1.95, 1.88, -2.59], ["B", 1.69, 3.1, -1.45]], "+1": [["B", -0.98, 0.56, -1.68], ["B", 1.74, 0.71, 1.05], ["B", -0.79, -1.8, 1.02], ["As", 0.55, 2.21, -0.1], ["As", -2.25, -0.54, -0.24], ["As", 0.42, -0.51, 2.34], ["B", 1.58, -1.68, -1.42], ["As", 0.39, -0.53, -2.74], ["As", 2.85, -0.5, -0.23], ["As", 0.4, -2.94, -0.23], ["B", -0.82, 3.16, 1.01], ["B", -3.25, 0.73, 0.99], ["As", -1.98, 1.89, 2.15], ["B", -0.81, 0.72, 3.4], ["B", 1.63, 3.14, -1.48], ["As", -2.02, 1.94, -2.63]], "0": [["B", 1.06, 0.48, 1.69], ["B", -1.71, 0.74, -0.97], ["B", 0.9, -1.82, -0.93], ["As", -0.55, 2.2, 0.13], ["As", 2.27, -0.62, 0.31], ["As", -0.34, -0.58, -2.28], ["B", -1.52, -1.73, 1.48], ["As", -0.31, -0.58, 2.77], ["As", -2.8, -0.53, 0.28], ["As", -0.33, -2.98, 0.28], ["B", 0.86, 3.13, -0.94], ["As", 2.03, 1.83, -2.08], ["B", 3.3, 0.66, -0.91], ["B", 0.87, 0.66, -3.34], ["B", -1.58, 3.1, 1.55], ["As", 2.05, 1.88, 2.66]]}}}, "notes": {"on all the methods": ["Charges from +4 to 0 were calculated, in a supercell of 54 atoms whose images lie 10.1 Å apart. There, at one mean-value k-point, away from Γ, VASP relaxed 95 defect structures with PBEsol, and then, with r²SCAN, the best at each charge that the defect held. A relaxation stops, often at its first step in the second functional, once it is predicted to gain under 4 meV more in the first or 8 meV in the second (16 after its first step), and that gain is counted. One that runs out of steps may have up to 50 meV left. The size correction (after Kumagai and Oba) uses a static permittivity of 9.4. Of the structures in PBEsol, 72 began from random places, at charges of +2, +1 and 0. An earlier best structure at each such charge was also relaxed further in PBEsol, towards a tolerance of 0.2 meV. Where PBEsol left other forms near the best there, the lowest few were relaxed in r²SCAN too. Last, one in PBEsol began from the best structure of a nearby charge. That stage found no clearly lower state that is counted.", "Only its likeliest places and some random ones were calculated, so a lower one may have been missed.", "A guest that takes a host atom's site, and leaves that atom between the others, can count as this defect too, but the search often misses such forms. The values aren't compared with those of the two as separate defects, which may cost less.", "Only the nearest neighbours are listed, so longer bonds may be left out.", "Every value leaves out spin–orbit coupling, which in r²SCAN narrows the host's gap by 0.07 eV (5%). It is strong in the 5d shell of Pt, so any level or spin that involves that shell is less sure.", "The host was relaxed with its symmetry kept. On a coarser k-mesh that both codes took, VASP's gap with the supercell's PAW files differs from our DFT code's in HSE06 by +0.004 eV (+0.2%), and in DD-RSH-CAM by +0.047 eV (+2.6%). The conduction-band bottom is set by our DFT code's gap, so depths below it from VASP's cells would change by as much against VASP's own.", "DD-RSH-CAM's share of exact exchange comes from the electronic permittivity in r²SCAN, and wasn't made self-consistent. Fitted to the screening in the random-phase approximation on r²SCAN's bands, its inverse range is 1.37 Å⁻¹.", "The search can still miss a lower structure. In 91 settled defects of a random sample, twelve further random starting structures at each charge that they held lowered the least energy at some Fermi level by over 0.1 eV in 11, in r²SCAN's first supercell. The median of those falls was 0.4 eV (17% of the gap), and the largest 1.9 eV. Counting unstable charges too, 27 of 424 states fell by over 0.1 eV. This record's search had one more round than was tested there, and how often that still misses a structure wasn't measured.", "To scale any error here, 0.1 eV is 5.5% of this crystal's gap in HSE06. The tests and other runs of ours that the methods' notes cite mostly used earlier builds of the programs."], "on r²SCAN": ["Aligned by the mean electrostatic potential, HSE06's valence-band top lies 0.30 eV below r²SCAN's, and its conduction-band bottom 0.15 eV above r²SCAN's, whose gap is 1.37 eV with the supercell's settings. Unless it is said below, a deep level stays put while those edges move, so its depth changes by that edge's shift.", "With r²SCAN, VASP also relaxed the states that are stable or nearly so in a larger supercell, of 128 atoms whose images lie 13.5 Å apart, and corrected them likewise. That changed their energies by +0.18 eV at +2, −0.06 eV at +1 and −0.10 eV at 0. In that cell they and the perfect crystal were last relaxed with four k-points in place of one, which by itself changed their energies by up to 0.06 eV. The results include those changes, while the structures and the relaxation that follows a capture are the first cell's. Any other charge takes the change of the nearest one that was repeated. Counting from the valence-band top, the first cell alone gave (+2/+1) at 0.26 eV; (+1/0) at 0.39 eV. A still larger cell might move (+2/+1) and the formation energy by up to as much again, either way.", "At a charge of +2, it has 3 B at 1.97 to 2.24 Å and 2 As at 2.28 to 2.31 Å. At a charge of +1, with one unpaired electron and 50% of the atoms' spin on one B, one Pt and two As, it has 3 B at 2.02 to 2.21 Å and 3 As at 2.28 to 2.44 Å. At a charge of 0, it has 3 B at 2.05 to 2.23 Å and 3 As at 2.27 to 2.38 Å.", "These energies put the crystal 23 meV per atom above its competing phases of other formulas, which is within the functional's error, so it is taken as level with them, which narrows the chemical potentials' range or fixes them. From its element at 0 K, whatever else that would form, it costs 1.77 eV less.", "The atoms then move, by 4.5 amu^½ Å in mass-weighted distance, and give 0.30 eV to phonons. By the forces that set off that motion, the phonons' mean energy is 33 meV. Any error in HSE06's gap passes into these energies. The two charges' structures weren't found in matching places and orientations, and copies that are alike in the crystal can differ in energy in this supercell at its one k-point. So the final state was relaxed again from its copy nearest the initial structure, and ended 0.12 eV higher. The forces lead towards that copy, so the relaxation and distance above are to it. This isn't the light of a transition within Pt's own d or f shells, which wasn't calculated. In our tests of an earlier version of this method in GaN, emission peaks were 0.15 to 0.9 eV too low, or 4 to 26% of its gap. In r²SCAN a larger supercell with four k-points makes the relaxation energy 63% lower. If the defect's level is nearly degenerate, those four can hide a real Jahn–Teller distortion, and that cell's value may itself be too low. Neither cell's value is known to be right. This capture's own is the first cell's, so it and the distance, Huang–Rhys factor, barrier and emission that go with it can't be trusted. The zero-phonon line doesn't depend on it.", "Where Pt has a partly filled d or f shell, its levels are less sure, since r²SCAN misplaces such a shell. No run was made at a negative charge, since the search stops where PBEsol shows no level of the defect's own for more electrons, so such a state isn't ruled out. That near the valence-band top, and at so high a charge, (+2/+1) may not lie in the gap at all, given the error of the correction for the cell's size.", "These numbers aren't settled, and are only for information. With the Fermi level at the valence-band top, the formation energy came out at 10.69 eV at a charge of +4 and 8.67 eV at +3.", "The level (+2/+1) lies inside r²SCAN's own valence band, and would leave the gap if it moved with that edge to HSE06's.", "The chemical potentials rest on energies at 0 K in r²SCAN, by our DFT code, of the elements, the host and any competing phases, each relaxed within its symmetry and searched for lower magnetic states in small cells. Those phases were picked from lists of known and predicted crystals by earlier calculations and learned potentials' estimates, so one may have been missed. Unmeasured cells that seem to be only the host with a little of the guest weren't counted."], "on HSE06": ["Our DFT code then relaxed the perfect cell and five of the defect's structures in HSE06, on the same lattice. The perfect cell's atoms hardly moved. The valence-band top is the perfect cell's highest level, moved by HSE06's step from its k-point to the true top, and the gap of 1.8 eV is HSE06's by our DFT code.", "At each structure's end our DFT code searched for a lower electronic state, with the net spin free. The atoms were held in that search, so it can miss a state that is lower only once they have moved. At a charge of +4 the state that counts is that search's, with no net spin, and lies 0.17 eV below the state with two unpaired electrons from which the search began, which is part of its gain on relaxing.", "With r²SCAN, VASP also relaxed the states that are stable or nearly so in a larger supercell, of 128 atoms whose images lie 13.5 Å apart, and corrected them likewise. That changed their energies by +0.18 eV at +2, −0.06 eV at +1 and −0.10 eV at 0. In that cell they and the perfect crystal were last relaxed with four k-points in place of one, which by itself changed their energies by up to 0.06 eV. HSE06 wasn't run in that cell, and its energies at those charges are given the same changes. A still larger cell might move a level by up to as much again, either way. Any other charge takes the change of the nearest one that was repeated.", "As the Fermi level rises through the gap, the defect's charge goes from +1 to 0. (+1/0) lies 0.24 eV above the valence-band top and 1.59 eV below the conduction-band bottom. No negative state was found to be stable in the gap.", "Counting from the valence-band top, the study from r²SCAN's energies, in the same gap, has (+2/+1) at 0.01 eV; (+1/0) at 0.35 eV.", "At a charge of +1, with one unpaired electron and 46% of the atoms' spin on one B, one Pt and two As, it has 3 B at 2.01 to 2.21 Å and 2 As at 2.29 to 2.35 Å. At a charge of 0, it has 3 B at 2.04 to 2.23 Å and 3 As at 2.30 to 2.39 Å.", "The defect's own relaxation in HSE06 gained 0.18 eV at +4, 0.01 eV at +3, 0.03 eV at +2, 0.01 eV at +1 and 0.01 eV at 0.", "At a charge of +1 the defect can capture an electron from the conduction-band bottom, which frees 1.59 eV. The atoms then move, by 4.9 amu^½ Å in mass-weighted distance, and give 0.32 eV to phonons. By the forces that set off that motion, the phonons' mean energy is 34 meV. Any error in HSE06's gap passes into these energies. The two charges' structures weren't found in matching places and orientations, and copies that are alike in the crystal can differ in energy in this supercell at its one k-point. So the final state was relaxed again from its copy nearest the initial structure, and ended 0.12 eV higher. The forces lead towards that copy, so the relaxation and distance above are to it. This isn't the light of a transition within Pt's own d or f shells, which wasn't calculated. This hybrid's light, as it's calculated here, wasn't checked against measurement. In r²SCAN a larger supercell with four k-points makes the relaxation energy 63% lower. If the defect's level is nearly degenerate, those four can hide a real Jahn–Teller distortion, and that cell's value may itself be too low. Neither cell's value is known to be right. This capture's own is the first cell's, so it and the distance, Huang–Rhys factor, barrier and emission that go with it can't be trusted. The zero-phonon line doesn't depend on it.", "Where Pt has a partly filled d or f shell, its levels are less sure, since its starting structures and spins come from semilocal functionals, and a hybrid too can misplace such a shell. No run was made at a negative charge, since the search stops where PBEsol shows no level of the defect's own for more electrons, so such a state isn't ruled out."], "on DD-RSH-CAM": ["Our DFT code then relaxed the perfect cell and five of the defect's structures in DD-RSH-CAM, on the same lattice. The perfect cell's atoms hardly moved. The valence-band top is the perfect cell's highest level, moved by DD-RSH-CAM's step from its k-point to the true top, and the gap of 1.8 eV is DD-RSH-CAM's by our DFT code. DD-RSH-CAM's share of exact exchange falls from 100% at short range to 11% at long range, which is the inverse of the crystal's electronic permittivity, and is half way between at 0.3 Å.", "At each structure's end our DFT code searched for a lower electronic state, with the net spin free. The atoms were held in that search, so it can miss a state that is lower only once they have moved. At a charge of +4 the state that counts is that search's, with no net spin, and lies 0.19 eV below the state with two unpaired electrons from which the search began, which is part of its gain on relaxing.", "With r²SCAN, VASP also relaxed the states that are stable or nearly so in a larger supercell, of 128 atoms whose images lie 13.5 Å apart, and corrected them likewise. That changed their energies by +0.18 eV at +2, −0.06 eV at +1 and −0.10 eV at 0. In that cell they and the perfect crystal were last relaxed with four k-points in place of one, which by itself changed their energies by up to 0.06 eV. DD-RSH-CAM wasn't run in that cell, and its energies at those charges are given the same changes. A still larger cell might move a level by up to as much again, either way. Any other charge takes the change of the nearest one that was repeated.", "As the Fermi level rises through the gap, the defect's charge goes from +1 to 0. (+1/0) lies 0.26 eV above the valence-band top and 1.53 eV below the conduction-band bottom. No negative state was found to be stable in the gap.", "Counting from the valence-band top, the study from r²SCAN's energies, in HSE06's gap of 1.8 eV, has (+2/+1) at 0.01 eV; (+1/0) at 0.35 eV.", "At a charge of +1, with one unpaired electron and 45% of the atoms' spin on one B, one Pt and two As, it has 3 B at 2.01 to 2.22 Å and 3 As at 2.29 to 2.45 Å. At a charge of 0, it has 3 B at 2.05 to 2.24 Å and 3 As at 2.29 to 2.39 Å.", "The defect's own relaxation in DD-RSH-CAM gained 0.20 eV at +4, 0.01 eV at +3, 0.01 eV at +2, 0.01 eV at +1 and 0.01 eV at 0.", "At a charge of +1 the defect can capture an electron from the conduction-band bottom, which frees 1.53 eV. The atoms then move, by 4.2 amu^½ Å in mass-weighted distance, and give 0.33 eV to phonons. By the forces that set off that motion, the phonons' mean energy is 35 meV. Any error in DD-RSH-CAM's gap passes into these energies. The two charges' structures weren't found in matching places and orientations, and copies that are alike in the crystal can differ in energy in this supercell at its one k-point. So the final state was relaxed again from its copy nearest the initial structure, and ended 0.12 eV higher. The forces lead towards that copy, so the relaxation and distance above are to it. This isn't the light of a transition within Pt's own d or f shells, which wasn't calculated. This hybrid's light, as it's calculated here, wasn't checked against measurement. In r²SCAN a larger supercell with four k-points makes the relaxation energy 63% lower. If the defect's level is nearly degenerate, those four can hide a real Jahn–Teller distortion, and that cell's value may itself be too low. Neither cell's value is known to be right. This capture's own is the first cell's, so it and the distance, Huang–Rhys factor, barrier and emission that go with it can't be trusted. The zero-phonon line doesn't depend on it.", "Where Pt has a partly filled d or f shell, its levels are less sure, since its starting structures and spins come from semilocal functionals, and a hybrid too can misplace such a shell. No run was made at a negative charge, since the search stops where PBEsol shows no level of the defect's own for more electrons, so such a state isn't ruled out."]}, "run_times": ["HSE06 single point, with a search for lower states, in our DFT code, 2 runs (54 to 55 atoms): 55 to 266 s each on 8 vCPUs (AMD EPYC, Intel Xeon).", "HSE06 relaxation, with a search for lower states, in our DFT code, 7 runs (54 to 55 atoms): 72 to 912 s each on 8 vCPUs (AMD EPYC, Intel Xeon).", "HSE06 band edges of the host in our DFT code (2 atoms): 5 s on 16 vCPUs (AMD EPYC).", "DD-RSH-CAM single point, with a search for lower states, in our DFT code, 2 runs (54 to 55 atoms): 127 to 162 s each on 8 vCPUs (AMD EPYC, Intel Xeon).", "DD-RSH-CAM relaxation, with a search for lower states, in our DFT code, 7 runs (54 to 55 atoms): 134 to 796 s each on 8 vCPUs (AMD EPYC, Intel Xeon).", "DD-RSH-CAM band edges of the host in our DFT code (2 atoms): 6 s on 16 vCPUs (AMD EPYC).", "HSE06 single point of a reference in our DFT code (1 atoms): 9 s on 8 vCPUs (AMD EPYC).", "r²SCAN single point, with a search for lower states, in our DFT code, 4 runs (54 to 55 atoms): 65 to 178 s each on 8 vCPUs (AMD EPYC, Intel Xeon).", "r²SCAN single point of a reference in our DFT code (1 atoms): 3 s on 8 vCPUs (AMD EPYC).", "G₀W₀ of the host in our DFT code (2 atoms): 22 s on 16 vCPUs (Intel Xeon).", "G₀W₀ of a doped supercell in our DFT code, 2 runs (55 atoms): 38 to 41 s each on 16 vCPUs (AMD EPYC)."]}